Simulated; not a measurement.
{"series": "Oxygen vacancies in amorphous In–Ga–Zn oxide (In:Ga:Zn = 2:1:2)", "what_changes": "the site, named by the metals about the O that was taken out", "about": "These values are gathered from the members' own records, and the series may have further members that aren't given here. A pair of members is compared in the methods that have both. The methods disagree on it if two put it in opposite orders, each by more than any stated margin, and it's otherwise too close to tell if one is within that margin. Signs are counted likewise. A percentage is null where the mean size is within the margin. Agreement between methods doesn't show that they're right.", "quantities": [{"quantity": "the level (+2/0) from the conduction edge, in eV", "methods_and_checks": ["Plane-wave PAW DFT, in periodic amorphous cells of about 72 metal atoms that a learned potential quenched and r²SCAN relaxed. r²SCAN found the structures, and the hybrids are single points there. DD-PBE0 has 1/ε∞ of exact exchange, and HISS is a double range-separated hybrid. \"HSE06, relaxed\" is no single point, but has each structure converged again in HSE06. At each charge DFT relaxed starting structures about the site, and for a full shell that stayed there a learned potential proposed more. The lowest form at the site was taken, which needn't be the lowest in the cell. Where hops were searched, it then settled, step by step, into any lower minimum that it reaches with its electrons kept, either over less than 0.2 eV or, if that minimum is no hop away, by a way no higher than its lowest hop. Values are for the settled form unless they say otherwise. A vacancy lies at that O site of the perfect film which is left over when all O are matched to those by the least movement, so it can move while trapped electrons stay on some of the same metals. An ionised one often settles at another site, and its main level then includes that move. Annealing, which wasn't done, would let an ionised one find lower sites and the glass close up further about it, and so raise its levels. A formation energy has the Fermi level at the conduction edge, counts O from ½O₂ and H from ½H₂ at rest, and has Kumagai and Oba's correction for a charge's images. A level (q/q′) is the Fermi level at which those charges tie. Levels are counted from the same method's conduction edge in the perfect cell, with its atoms at rest, so a negative one is in the gap and a positive one in the band. A site that has no such form, as one that traps nothing, has no value. From each method's conduction edge, 29 levels lay on average 0.57 eV higher in r²SCAN than in the RPA with G₀W₀'s edge, and 0.40 higher in HSE06 (19 and 14% of G₀W₀'s gap). DD-PBE0's and HISS's differed from the RPA's by 2 and 5% of it (root mean squares), though their gaps are 17% wider. In a larger sample r²SCAN's offset from the RPA was about 60% greater in Ga₂O₃ than in In-rich films, and HSE06's 35% (from seven and eight levels), so both probably understate a fall in levels with Ga. Shallow forms may ionise in a larger cell, and are commonest in films with little Ga. We found no measured thermodynamic level or formation energy of this defect in an amorphous film, so those and their trends with composition are unchecked. In crystalline ZnO, each method makes the vacancy deep, with no stable +1 charge, as is observed. Its filled level's depth there was 32% (1.0 eV) less than its absorption peak's energy in HSE06, which misses our bar of 0.8 eV, and 9 to 11% less in DD-PBE0 and HISS. With no bar set, 53 neutral vacancies' filled levels in amorphous InGaZnO₄ were compared with the mean optical depths of states in two sorts of transistor, which were put down to vacancies only by comparison with DFT. On average HSE06's were 17 and 31% too shallow, DD-PBE0's 36 and 13% too deep, and HISS's within 15%. HSE06's gap of amorphous InGaZnO₄ is 21% under measured ones, and DD-PBE0's and HISS's are 8 to 9% over."], "members": [{"member": "cell 1, site 73 (InGaZn)", "r²SCAN": 0.73, "DD-PBE0": 0.23, "HISS": 0.37, "HSE06, relaxed": 0.54}, {"member": "cell 1, site 77 (In3)", "r²SCAN": -0.1, "HSE06": -0.34, "HSE06, relaxed": -0.36}, {"member": "cell 1, site 81 (InGaZn2)", "r²SCAN": 1.23, "HSE06": 1.05, "DD-PBE0": 0.7, "HISS": 0.79, "HSE06, relaxed": 1.02}, {"member": "cell 1, site 93 (In2Zn2)", "note": "Its defect led to a lower form of the cell. Its trapped form is shallow in r²SCAN.", "r²SCAN": 1.07, "HSE06": 0.93, "DD-PBE0": 0.6, "HISS": 0.77, "HSE06, relaxed": 0.89}, {"member": "cell 2, site 106 (Ga2Zn)", "r²SCAN": 0.4, "HSE06": 0.27, "DD-PBE0": -0.07, "HISS": 0.08, "HSE06, relaxed": 0.24}, {"member": "cell 2, site 87 (InGaZn2)", "r²SCAN": 0.92, "HSE06": 0.73, "DD-PBE0": 0.38, "HISS": 0.48, "HSE06, relaxed": 0.7}, {"member": "cell 2, site 93 (In2GaZn)", "r²SCAN": 0.44, "HSE06": 0.34, "DD-PBE0": 0.0, "HISS": 0.16, "HSE06, relaxed": 0.3}, {"member": "cell 2, site 97 (InGaZn)", "r²SCAN": 0.78, "HSE06": 0.66, "DD-PBE0": 0.33, "HISS": 0.54, "HSE06, relaxed": 0.63}, {"member": "cell 3, site 115 (In3Ga)", "r²SCAN": 0.59, "HSE06": 0.37, "DD-PBE0": 0.01, "HISS": 0.05, "HSE06, relaxed": 0.34}, {"member": "cell 3, site 116 (In3Ga)", "r²SCAN": 0.92, "HSE06": 0.76, "DD-PBE0": 0.41, "HSE06, relaxed": 0.72}, {"member": "cell 3, site 140 (In2Zn2)", "r²SCAN": 1.1, "HSE06": 0.92, "HSE06, relaxed": 0.88}, {"member": "cell 3, site 75 (InGa2)", "r²SCAN": -0.2, "HSE06": -0.39, "DD-PBE0": -0.75, "HISS": -0.75, "HSE06, relaxed": -0.42}, {"member": "cell 4, site 117 (In2Zn2)", "note": "Its trapped form is shallow in r²SCAN.", "r²SCAN": 0.44, "HSE06": 0.33, "DD-PBE0": -0.01, "HISS": 0.18, "HSE06, relaxed": 0.29}, {"member": "cell 4, site 146 (InGaZn)", "note": "Its defect led to a lower form of the cell.", "r²SCAN": 0.67, "HSE06": 0.44, "DD-PBE0": 0.08, "HISS": 0.07, "HSE06, relaxed": 0.39}, {"member": "cell 4, site 157 (InGa2)", "note": "Its trapped form is shallow in r²SCAN.", "r²SCAN": 0.77, "HSE06": 0.59, "DD-PBE0": 0.25, "HISS": 0.34}, {"member": "cell 4, site 93 (InZn3)", "note": "Its defect led to a lower form of the cell.", "r²SCAN": 0.31, "HSE06": 0.07, "DD-PBE0": -0.29, "HISS": -0.32, "HSE06, relaxed": 0.05}, {"member": "cell 5, site 114 (Ga2Zn)", "r²SCAN": 0.73, "HSE06": 0.68, "DD-PBE0": 0.34, "HSE06, relaxed": 0.66}, {"member": "cell 5, site 126 (In2Ga)", "note": "It traps nothing in r²SCAN."}, {"member": "cell 5, site 157 (InGaZn)", "r²SCAN": 1.03, "HSE06": 0.78, "DD-PBE0": 0.42, "HISS": 0.4, "HSE06, relaxed": 0.77}, {"member": "cell 5, site 159 (GaZn3)", "r²SCAN": 0.83, "HSE06": 0.68, "DD-PBE0": 0.32, "HISS": 0.34, "HSE06, relaxed": 0.63}, {"member": "cell 6, site 117 (In2Zn)", "r²SCAN": 0.03, "HSE06": -0.16, "DD-PBE0": -0.51, "HISS": -0.44, "HSE06, relaxed": -0.18}, {"member": "cell 6, site 137 (In2Ga2)", "note": "Its trapped form is shallow in r²SCAN.", "r²SCAN": 0.66, "HSE06": 0.45, "DD-PBE0": 0.11, "HISS": 0.19, "HSE06, relaxed": 0.41}, {"member": "cell 6, site 78 (InZn3)", "HSE06": 0.34, "DD-PBE0": -0.02, "HISS": 0.01, "HSE06, relaxed": 0.32}, {"member": "cell 6, site 87 (In3Zn)", "HSE06": 0.29, "DD-PBE0": -0.07, "HISS": 0.0, "HSE06, relaxed": 0.29}, {"member": "cell 7, site 105 (In2Zn)", "note": "Its trapped form is shallow in r²SCAN.", "r²SCAN": 0.36, "HSE06": 0.1, "DD-PBE0": -0.26, "HISS": -0.33, "HSE06, relaxed": 0.05}, {"member": "cell 7, site 113 (InGaZn)", "r²SCAN": -0.09, "HSE06": -0.19, "DD-PBE0": -0.52, "HISS": -0.34, "HSE06, relaxed": -0.23}, {"member": "cell 7, site 159 (In2GaZn)", "r²SCAN": 0.25, "HSE06": -0.03, "DD-PBE0": -0.41, "HISS": -0.51, "HSE06, relaxed": -0.08}, {"member": "cell 7, site 71 (In2Ga)", "r²SCAN": 0.25, "HSE06": 0.13, "DD-PBE0": -0.22, "HISS": -0.1, "HSE06, relaxed": 0.13}]}, {"quantity": "the level (+2/0) from the conduction edge once each charge has made the most downhill of its lowest few hops, if any, in eV", "methods_and_checks": ["Plane-wave PAW DFT, in periodic amorphous cells of about 72 metal atoms that a learned potential quenched and r²SCAN relaxed. r²SCAN found the structures, and the hybrids are single points there. DD-PBE0 has 1/ε∞ of exact exchange, and HISS is a double range-separated hybrid. \"HSE06, relaxed\" is no single point, but has each structure converged again in HSE06. At each charge DFT relaxed starting structures about the site, and for a full shell that stayed there a learned potential proposed more. The lowest form at the site was taken, which needn't be the lowest in the cell. Where hops were searched, it then settled, step by step, into any lower minimum that it reaches with its electrons kept, either over less than 0.2 eV or, if that minimum is no hop away, by a way no higher than its lowest hop. Values are for the settled form unless they say otherwise. A vacancy lies at that O site of the perfect film which is left over when all O are matched to those by the least movement, so it can move while trapped electrons stay on some of the same metals. An ionised one often settles at another site, and its main level then includes that move. Annealing, which wasn't done, would let an ionised one find lower sites and the glass close up further about it, and so raise its levels. A formation energy has the Fermi level at the conduction edge, counts O from ½O₂ and H from ½H₂ at rest, and has Kumagai and Oba's correction for a charge's images. A level (q/q′) is the Fermi level at which those charges tie. Levels are counted from the same method's conduction edge in the perfect cell, with its atoms at rest, so a negative one is in the gap and a positive one in the band. A site that has no such form, as one that traps nothing, has no value. From each method's conduction edge, 29 levels lay on average 0.57 eV higher in r²SCAN than in the RPA with G₀W₀'s edge, and 0.40 higher in HSE06 (19 and 14% of G₀W₀'s gap). DD-PBE0's and HISS's differed from the RPA's by 2 and 5% of it (root mean squares), though their gaps are 17% wider. In a larger sample r²SCAN's offset from the RPA was about 60% greater in Ga₂O₃ than in In-rich films, and HSE06's 35% (from seven and eight levels), so both probably understate a fall in levels with Ga. Shallow forms may ionise in a larger cell, and are commonest in films with little Ga. We found no measured thermodynamic level or formation energy of this defect in an amorphous film, so those and their trends with composition are unchecked. In crystalline ZnO, each method makes the vacancy deep, with no stable +1 charge, as is observed. Its filled level's depth there was 32% (1.0 eV) less than its absorption peak's energy in HSE06, which misses our bar of 0.8 eV, and 9 to 11% less in DD-PBE0 and HISS. With no bar set, 53 neutral vacancies' filled levels in amorphous InGaZnO₄ were compared with the mean optical depths of states in two sorts of transistor, which were put down to vacancies only by comparison with DFT. On average HSE06's were 17 and 31% too shallow, DD-PBE0's 36 and 13% too deep, and HISS's within 15%. HSE06's gap of amorphous InGaZnO₄ is 21% under measured ones, and DD-PBE0's and HISS's are 8 to 9% over."], "members": [{"member": "cell 1, site 73 (InGaZn)", "r²SCAN": 0.52, "HSE06": 0.28, "DD-PBE0": -0.08, "HISS": -0.02, "HSE06, relaxed": 0.25}, {"member": "cell 1, site 77 (In3)", "r²SCAN": 0.13, "HSE06": -0.09, "DD-PBE0": -0.45, "HISS": -0.4, "HSE06, relaxed": -0.13}, {"member": "cell 1, site 81 (InGaZn2)", "r²SCAN": 1.23, "HSE06": 1.05, "DD-PBE0": 0.7, "HISS": 0.79, "HSE06, relaxed": 1.02}, {"member": "cell 1, site 93 (In2Zn2)", "note": "Its defect led to a lower form of the cell. Its trapped form is shallow in r²SCAN.", "r²SCAN": 1.07, "HSE06": 0.93, "DD-PBE0": 0.6, "HISS": 0.77, "HSE06, relaxed": 0.89}, {"member": "cell 2, site 106 (Ga2Zn)", "r²SCAN": 0.29, "HSE06": 0.14, "DD-PBE0": -0.19, "HISS": -0.11, "HSE06, relaxed": 0.11}, {"member": "cell 2, site 87 (InGaZn2)", "r²SCAN": 0.92, "HSE06": 0.73, "DD-PBE0": 0.38, "HISS": 0.48, "HSE06, relaxed": 0.7}, {"member": "cell 2, site 93 (In2GaZn)", "r²SCAN": 0.81, "HSE06": 0.57, "DD-PBE0": 0.22, "HISS": 0.3}, {"member": "cell 2, site 97 (InGaZn)", "r²SCAN": 0.78, "HSE06": 0.66, "DD-PBE0": 0.33, "HISS": 0.54, "HSE06, relaxed": 0.63}, {"member": "cell 3, site 115 (In3Ga)", "r²SCAN": 0.85, "HSE06": 0.61, "DD-PBE0": 0.26, "HISS": 0.25, "HSE06, relaxed": 0.6}, {"member": "cell 3, site 116 (In3Ga)", "r²SCAN": 1.01, "HSE06": 0.8, "DD-PBE0": 0.45, "HISS": 0.52, "HSE06, relaxed": 0.77}, {"member": "cell 3, site 140 (In2Zn2)", "r²SCAN": 1.1, "HSE06": 0.92, "HSE06, relaxed": 0.88}, {"member": "cell 3, site 75 (InGa2)", "r²SCAN": 0.14, "HSE06": -0.1, "DD-PBE0": -0.46, "HISS": -0.47}, {"member": "cell 4, site 117 (In2Zn2)", "note": "Its trapped form is shallow in r²SCAN.", "r²SCAN": 0.44, "HSE06": 0.33, "DD-PBE0": -0.01, "HISS": 0.18, "HSE06, relaxed": 0.29}, {"member": "cell 4, site 146 (InGaZn)", "note": "Its defect led to a lower form of the cell.", "r²SCAN": 0.85, "HSE06": 0.66, "DD-PBE0": 0.31, "HISS": 0.34}, {"member": "cell 4, site 157 (InGa2)", "note": "Its trapped form is shallow in r²SCAN.", "r²SCAN": 0.8, "HSE06": 0.71, "DD-PBE0": 0.36, "HISS": 0.43, "HSE06, relaxed": 0.66}, {"member": "cell 4, site 93 (InZn3)", "note": "Its defect led to a lower form of the cell.", "r²SCAN": 0.33, "HSE06": 0.13, "DD-PBE0": -0.23, "HISS": -0.26, "HSE06, relaxed": 0.1}, {"member": "cell 5, site 114 (Ga2Zn)", "r²SCAN": 0.66, "HSE06": 0.54, "DD-PBE0": 0.19, "HISS": 0.28, "HSE06, relaxed": 0.52}, {"member": "cell 5, site 157 (InGaZn)", "r²SCAN": 1.03, "HSE06": 0.78, "DD-PBE0": 0.42, "HISS": 0.4, "HSE06, relaxed": 0.77}, {"member": "cell 5, site 159 (GaZn3)", "r²SCAN": 1.18, "HSE06": 0.95, "DD-PBE0": 0.59, "HSE06, relaxed": 0.91}, {"member": "cell 6, site 117 (In2Zn)", "r²SCAN": 0.47, "HSE06": 0.34, "DD-PBE0": -0.01, "HISS": 0.13, "HSE06, relaxed": 0.3}, {"member": "cell 6, site 137 (In2Ga2)", "note": "Its trapped form is shallow in r²SCAN.", "r²SCAN": 0.93, "HSE06": 0.71, "DD-PBE0": 0.37, "HISS": 0.43}, {"member": "cell 6, site 78 (InZn3)", "r²SCAN": 0.92, "HSE06": 0.76, "DD-PBE0": 0.42, "HISS": 0.59, "HSE06, relaxed": 0.74}, {"member": "cell 6, site 87 (In3Zn)", "r²SCAN": 0.48, "HSE06": 0.24, "DD-PBE0": -0.12, "HISS": -0.09, "HSE06, relaxed": 0.19}, {"member": "cell 7, site 105 (In2Zn)", "note": "Its trapped form is shallow in r²SCAN.", "r²SCAN": 0.51, "HSE06": 0.38, "DD-PBE0": 0.03, "HISS": 0.12}, {"member": "cell 7, site 113 (InGaZn)", "r²SCAN": 0.05, "HSE06": -0.11, "DD-PBE0": -0.46, "HSE06, relaxed": -0.12}, {"member": "cell 7, site 159 (In2GaZn)", "r²SCAN": 0.04, "HSE06": -0.21, "DD-PBE0": -0.57, "HISS": -0.61, "HSE06, relaxed": -0.23}, {"member": "cell 7, site 71 (In2Ga)", "r²SCAN": 0.4, "HSE06": 0.33, "DD-PBE0": -0.01, "HISS": 0.18, "HSE06, relaxed": 0.32}]}, {"quantity": "the level (+2/0) from the conduction edge with both charges at the chosen site, before any settling elsewhere, in eV", "methods_and_checks": ["Plane-wave PAW DFT, in periodic amorphous cells of about 72 metal atoms that a learned potential quenched and r²SCAN relaxed. r²SCAN found the structures, and the hybrids are single points there. DD-PBE0 has 1/ε∞ of exact exchange, and HISS is a double range-separated hybrid. \"HSE06, relaxed\" is no single point, but has each structure converged again in HSE06. At each charge DFT relaxed starting structures about the site, and for a full shell that stayed there a learned potential proposed more. The lowest form at the site was taken, which needn't be the lowest in the cell. Where hops were searched, it then settled, step by step, into any lower minimum that it reaches with its electrons kept, either over less than 0.2 eV or, if that minimum is no hop away, by a way no higher than its lowest hop. Values are for the settled form unless they say otherwise. A vacancy lies at that O site of the perfect film which is left over when all O are matched to those by the least movement, so it can move while trapped electrons stay on some of the same metals. An ionised one often settles at another site, and its main level then includes that move. Annealing, which wasn't done, would let an ionised one find lower sites and the glass close up further about it, and so raise its levels. A formation energy has the Fermi level at the conduction edge, counts O from ½O₂ and H from ½H₂ at rest, and has Kumagai and Oba's correction for a charge's images. A level (q/q′) is the Fermi level at which those charges tie. Levels are counted from the same method's conduction edge in the perfect cell, with its atoms at rest, so a negative one is in the gap and a positive one in the band. A site that has no such form, as one that traps nothing, has no value. From each method's conduction edge, 29 levels lay on average 0.57 eV higher in r²SCAN than in the RPA with G₀W₀'s edge, and 0.40 higher in HSE06 (19 and 14% of G₀W₀'s gap). DD-PBE0's and HISS's differed from the RPA's by 2 and 5% of it (root mean squares), though their gaps are 17% wider. In a larger sample r²SCAN's offset from the RPA was about 60% greater in Ga₂O₃ than in In-rich films, and HSE06's 35% (from seven and eight levels), so both probably understate a fall in levels with Ga. Shallow forms may ionise in a larger cell, and are commonest in films with little Ga. We found no measured thermodynamic level or formation energy of this defect in an amorphous film, so those and their trends with composition are unchecked. In crystalline ZnO, each method makes the vacancy deep, with no stable +1 charge, as is observed. Its filled level's depth there was 32% (1.0 eV) less than its absorption peak's energy in HSE06, which misses our bar of 0.8 eV, and 9 to 11% less in DD-PBE0 and HISS. With no bar set, 53 neutral vacancies' filled levels in amorphous InGaZnO₄ were compared with the mean optical depths of states in two sorts of transistor, which were put down to vacancies only by comparison with DFT. On average HSE06's were 17 and 31% too shallow, DD-PBE0's 36 and 13% too deep, and HISS's within 15%. HSE06's gap of amorphous InGaZnO₄ is 21% under measured ones, and DD-PBE0's and HISS's are 8 to 9% over."], "members": [{"member": "cell 1, site 73 (InGaZn)", "r²SCAN": -0.13, "HSE06": -0.32, "DD-PBE0": -0.68, "HISS": -0.61}, {"member": "cell 1, site 77 (In3)", "r²SCAN": -0.1, "HSE06": -0.34, "HSE06, relaxed": -0.36}, {"member": "cell 1, site 81 (InGaZn2)", "r²SCAN": 0.14, "HSE06": -0.07, "DD-PBE0": -0.43, "HISS": -0.36}, {"member": "cell 1, site 93 (In2Zn2)", "note": "Its defect led to a lower form of the cell. Its trapped form is shallow in r²SCAN.", "r²SCAN": 0.51, "HSE06": 0.39, "DD-PBE0": 0.04, "HISS": 0.17, "HSE06, relaxed": 0.33}, {"member": "cell 2, site 106 (Ga2Zn)", "r²SCAN": 0.4, "HSE06": 0.27, "DD-PBE0": -0.07, "HISS": 0.08, "HSE06, relaxed": 0.24}, {"member": "cell 2, site 87 (InGaZn2)", "r²SCAN": 0.26, "HSE06": 0.07, "DD-PBE0": -0.29, "HISS": -0.24, "HSE06, relaxed": 0.03}, {"member": "cell 2, site 93 (In2GaZn)", "r²SCAN": 0.44, "HSE06": 0.34, "DD-PBE0": 0.0, "HISS": 0.16, "HSE06, relaxed": 0.3}, {"member": "cell 2, site 97 (InGaZn)", "r²SCAN": 0.37, "HSE06": 0.24, "DD-PBE0": -0.1, "HISS": 0.04, "HSE06, relaxed": 0.21}, {"member": "cell 3, site 115 (In3Ga)", "r²SCAN": 0.42, "HSE06": 0.17, "DD-PBE0": -0.19, "HISS": -0.21, "HSE06, relaxed": 0.15}, {"member": "cell 3, site 116 (In3Ga)", "r²SCAN": 0.16, "HSE06": -0.01, "DD-PBE0": -0.36, "HISS": -0.3, "HSE06, relaxed": -0.04}, {"member": "cell 3, site 140 (In2Zn2)", "r²SCAN": 0.11, "HSE06": -0.11, "DD-PBE0": -0.48, "HSE06, relaxed": -0.15}, {"member": "cell 3, site 75 (InGa2)", "r²SCAN": -0.2, "HSE06": -0.39, "DD-PBE0": -0.75, "HISS": -0.75, "HSE06, relaxed": -0.42}, {"member": "cell 4, site 117 (In2Zn2)", "note": "Its trapped form is shallow in r²SCAN.", "r²SCAN": 0.44, "HSE06": 0.33, "DD-PBE0": -0.01, "HISS": 0.18, "HSE06, relaxed": 0.29}, {"member": "cell 4, site 146 (InGaZn)", "note": "Its defect led to a lower form of the cell.", "r²SCAN": -0.09, "HSE06": -0.26, "DD-PBE0": -0.61, "HISS": -0.54, "HSE06, relaxed": -0.29}, {"member": "cell 4, site 157 (InGa2)", "note": "Its trapped form is shallow in r²SCAN.", "r²SCAN": 0.43, "HSE06": 0.19, "DD-PBE0": -0.17, "HISS": -0.17, "HSE06, relaxed": 0.14}, {"member": "cell 4, site 93 (InZn3)", "note": "Its defect led to a lower form of the cell.", "r²SCAN": 0.31, "HSE06": 0.07, "DD-PBE0": -0.29, "HISS": -0.32, "HSE06, relaxed": 0.05}, {"member": "cell 5, site 114 (Ga2Zn)", "DD-PBE0": -0.89, "HISS": -0.84}, {"member": "cell 5, site 157 (InGaZn)", "r²SCAN": 0.03, "HSE06": -0.24, "DD-PBE0": -0.61, "HISS": -0.68, "HSE06, relaxed": -0.27}, {"member": "cell 5, site 159 (GaZn3)", "r²SCAN": 0.61, "HSE06": 0.46, "DD-PBE0": 0.11, "HISS": 0.17}, {"member": "cell 6, site 117 (In2Zn)", "r²SCAN": 0.03, "HSE06": -0.16, "DD-PBE0": -0.51, "HISS": -0.44, "HSE06, relaxed": -0.18}, {"member": "cell 6, site 137 (In2Ga2)", "note": "Its trapped form is shallow in r²SCAN.", "r²SCAN": 0.63, "HSE06": 0.4, "DD-PBE0": 0.06, "HISS": 0.15, "HSE06, relaxed": 0.36}, {"member": "cell 6, site 78 (InZn3)", "r²SCAN": 0.26, "HSE06": 0.02, "DD-PBE0": -0.34, "HISS": -0.31, "HSE06, relaxed": -0.01}, {"member": "cell 6, site 87 (In3Zn)", "r²SCAN": -0.41, "HSE06": -0.65, "DD-PBE0": -1.01, "HISS": -0.98, "HSE06, relaxed": -0.68}, {"member": "cell 7, site 105 (In2Zn)", "note": "Its trapped form is shallow in r²SCAN.", "r²SCAN": 0.36, "HSE06": 0.1, "DD-PBE0": -0.26, "HISS": -0.33, "HSE06, relaxed": 0.05}, {"member": "cell 7, site 113 (InGaZn)", "r²SCAN": -0.09, "HSE06": -0.19, "DD-PBE0": -0.52, "HISS": -0.34, "HSE06, relaxed": -0.23}, {"member": "cell 7, site 159 (In2GaZn)", "r²SCAN": 0.25, "HSE06": -0.03, "DD-PBE0": -0.41, "HISS": -0.51, "HSE06, relaxed": -0.08}, {"member": "cell 7, site 71 (In2Ga)", "r²SCAN": 0.25, "HSE06": 0.13, "DD-PBE0": -0.22, "HISS": -0.1, "HSE06, relaxed": 0.13}]}, {"quantity": "the formation energy at charge +2, in eV", "methods_and_checks": ["Plane-wave PAW DFT, in periodic amorphous cells of about 72 metal atoms that a learned potential quenched and r²SCAN relaxed. r²SCAN found the structures, and the hybrids are single points there. DD-PBE0 has 1/ε∞ of exact exchange, and HISS is a double range-separated hybrid. \"HSE06, relaxed\" is no single point, but has each structure converged again in HSE06. At each charge DFT relaxed starting structures about the site, and for a full shell that stayed there a learned potential proposed more. The lowest form at the site was taken, which needn't be the lowest in the cell. Where hops were searched, it then settled, step by step, into any lower minimum that it reaches with its electrons kept, either over less than 0.2 eV or, if that minimum is no hop away, by a way no higher than its lowest hop. Values are for the settled form unless they say otherwise. A vacancy lies at that O site of the perfect film which is left over when all O are matched to those by the least movement, so it can move while trapped electrons stay on some of the same metals. An ionised one often settles at another site, and its main level then includes that move. Annealing, which wasn't done, would let an ionised one find lower sites and the glass close up further about it, and so raise its levels. A formation energy has the Fermi level at the conduction edge, counts O from ½O₂ and H from ½H₂ at rest, and has Kumagai and Oba's correction for a charge's images. A level (q/q′) is the Fermi level at which those charges tie. Levels are counted from the same method's conduction edge in the perfect cell, with its atoms at rest, so a negative one is in the gap and a positive one in the band. A site that has no such form, as one that traps nothing, has no value. From each method's conduction edge, 29 levels lay on average 0.57 eV higher in r²SCAN than in the RPA with G₀W₀'s edge, and 0.40 higher in HSE06 (19 and 14% of G₀W₀'s gap). DD-PBE0's and HISS's differed from the RPA's by 2 and 5% of it (root mean squares), though their gaps are 17% wider. In a larger sample r²SCAN's offset from the RPA was about 60% greater in Ga₂O₃ than in In-rich films, and HSE06's 35% (from seven and eight levels), so both probably understate a fall in levels with Ga. Shallow forms may ionise in a larger cell, and are commonest in films with little Ga. We found no measured thermodynamic level or formation energy of this defect in an amorphous film, so those and their trends with composition are unchecked. In crystalline ZnO, each method makes the vacancy deep, with no stable +1 charge, as is observed. Its filled level's depth there was 32% (1.0 eV) less than its absorption peak's energy in HSE06, which misses our bar of 0.8 eV, and 9 to 11% less in DD-PBE0 and HISS. With no bar set, 53 neutral vacancies' filled levels in amorphous InGaZnO₄ were compared with the mean optical depths of states in two sorts of transistor, which were put down to vacancies only by comparison with DFT. On average HSE06's were 17 and 31% too shallow, DD-PBE0's 36 and 13% too deep, and HISS's within 15%. HSE06's gap of amorphous InGaZnO₄ is 21% under measured ones, and DD-PBE0's and HISS's are 8 to 9% over."], "members": [{"member": "cell 1, site 73 (InGaZn)", "note": "Its own metals are GaZn3.", "r²SCAN": 1.93, "HSE06": 2.13, "DD-PBE0": 2.87, "HISS": 3.06, "HSE06, relaxed": 2.19}, {"member": "cell 1, site 77 (In3)", "r²SCAN": 3.55, "HSE06": 3.76, "DD-PBE0": 4.51, "HISS": 4.88, "HSE06, relaxed": 3.8}, {"member": "cell 1, site 81 (InGaZn2)", "note": "Its own metals are GaZn3.", "r²SCAN": 1.87, "HSE06": 2.11, "DD-PBE0": 2.87, "HISS": 3.23, "HSE06, relaxed": 2.16}, {"member": "cell 1, site 93 (In2Zn2)", "note": "Its own metals are InGaZn. Its defect led to a lower form of the cell.", "r²SCAN": 1.61, "HSE06": 1.64, "DD-PBE0": 2.36, "HISS": 2.41, "HSE06, relaxed": 1.73}, {"member": "cell 2, site 106 (Ga2Zn)", "r²SCAN": 3.09, "HSE06": 3.22, "DD-PBE0": 3.96, "HISS": 4.13, "HSE06, relaxed": 3.29}, {"member": "cell 2, site 87 (InGaZn2)", "note": "Its own metals are In2GaZn.", "r²SCAN": 1.6, "HSE06": 1.83, "DD-PBE0": 2.57, "HISS": 2.75, "HSE06, relaxed": 1.89}, {"member": "cell 2, site 93 (In2GaZn)", "r²SCAN": 3.07, "HSE06": 2.98, "DD-PBE0": 3.71, "HISS": 3.75, "HSE06, relaxed": 3.05}, {"member": "cell 2, site 97 (InGaZn)", "note": "Its own metals are In2Zn.", "r²SCAN": 2.24, "HSE06": 2.36, "DD-PBE0": 3.07, "HISS": 3.14, "HSE06, relaxed": 2.4}, {"member": "cell 3, site 115 (In3Ga)", "note": "Its own metals are In3Zn.", "r²SCAN": 2.99, "HSE06": 3.06, "DD-PBE0": 3.81, "HISS": 4.03, "HSE06, relaxed": 3.12}, {"member": "cell 3, site 116 (In3Ga)", "note": "Its own metals are In2Zn.", "r²SCAN": 2.11, "HSE06": 2.22, "DD-PBE0": 2.96, "HISS": 3.17, "HSE06, relaxed": 2.28}, {"member": "cell 3, site 140 (In2Zn2)", "r²SCAN": 1.82, "HSE06": 2.05, "DD-PBE0": 2.82, "HISS": 3.32, "HSE06, relaxed": 2.12}, {"member": "cell 3, site 75 (InGa2)", "r²SCAN": 3.92, "HSE06": 4.0, "DD-PBE0": 4.73, "HISS": 5.02, "HSE06, relaxed": 4.05}, {"member": "cell 4, site 117 (In2Zn2)", "r²SCAN": 2.5, "HSE06": 2.49, "DD-PBE0": 3.19, "HISS": 3.16, "HSE06, relaxed": 2.58}, {"member": "cell 4, site 146 (InGaZn)", "note": "Its own metals are In3. Its defect led to a lower form of the cell.", "r²SCAN": 2.6, "HSE06": 2.95, "DD-PBE0": 3.72, "HISS": 4.2, "HSE06, relaxed": 3.05}, {"member": "cell 4, site 157 (InGa2)", "note": "Its own metals are In2GaZn.", "r²SCAN": 1.94, "HSE06": 2.01, "DD-PBE0": 2.74, "HISS": 2.95, "HSE06, relaxed": 2.11}, {"member": "cell 4, site 93 (InZn3)", "note": "Its defect led to a lower form of the cell.", "r²SCAN": 2.55, "HSE06": 2.92, "DD-PBE0": 3.7, "HISS": 4.24, "HSE06, relaxed": 2.95}, {"member": "cell 5, site 114 (Ga2Zn)", "note": "Its own metals are In2GaZn.", "r²SCAN": 2.22, "HSE06": 2.28, "DD-PBE0": 3.02, "HISS": 3.16, "HSE06, relaxed": 2.31}, {"member": "cell 5, site 126 (In2Ga)", "r²SCAN": 2.76, "HSE06": 2.83, "DD-PBE0": 3.56, "HISS": 3.71, "HSE06, relaxed": 2.85}, {"member": "cell 5, site 157 (InGaZn)", "note": "Its own metals are In2GaZn.", "r²SCAN": 1.43, "HSE06": 1.75, "DD-PBE0": 2.51, "HISS": 2.95, "HSE06, relaxed": 1.78}, {"member": "cell 5, site 159 (GaZn3)", "note": "Its own metals are InZn3.", "r²SCAN": 2.54, "HSE06": 2.69, "DD-PBE0": 3.44, "HISS": 3.69, "HSE06, relaxed": 2.76}, {"member": "cell 6, site 117 (In2Zn)", "r²SCAN": 3.41, "HSE06": 3.64, "DD-PBE0": 4.4, "HISS": 4.73, "HSE06, relaxed": 3.68}, {"member": "cell 6, site 137 (In2Ga2)", "note": "Its own metals are InGaZn2.", "r²SCAN": 2.73, "HSE06": 2.99, "DD-PBE0": 3.75, "HISS": 4.08, "HSE06, relaxed": 3.06}, {"member": "cell 6, site 78 (InZn3)", "note": "Its own metals are In3Zn.", "r²SCAN": 2.52, "HSE06": 2.72, "DD-PBE0": 3.46, "HISS": 3.62, "HSE06, relaxed": 2.76}, {"member": "cell 6, site 87 (In3Zn)", "note": "Its own metals are In3.", "r²SCAN": 2.74, "HSE06": 2.89, "DD-PBE0": 3.63, "HISS": 3.8, "HSE06, relaxed": 2.89}, {"member": "cell 7, site 105 (In2Zn)", "r²SCAN": 2.74, "HSE06": 2.94, "DD-PBE0": 3.7, "HISS": 4.08, "HSE06, relaxed": 2.99}, {"member": "cell 7, site 113 (InGaZn)", "r²SCAN": 3.2, "HSE06": 3.24, "DD-PBE0": 3.93, "HSE06, relaxed": 3.33}, {"member": "cell 7, site 159 (In2GaZn)", "r²SCAN": 3.25, "HSE06": 3.54, "DD-PBE0": 4.32, "HISS": 4.76, "HSE06, relaxed": 3.62}, {"member": "cell 7, site 71 (In2Ga)", "r²SCAN": 2.47, "HSE06": 2.51, "DD-PBE0": 3.24, "HISS": 3.37, "HSE06, relaxed": 2.5}]}, {"quantity": "the formation energy at charge 0, in eV", "methods_and_checks": ["Plane-wave PAW DFT, in periodic amorphous cells of about 72 metal atoms that a learned potential quenched and r²SCAN relaxed. r²SCAN found the structures, and the hybrids are single points there. DD-PBE0 has 1/ε∞ of exact exchange, and HISS is a double range-separated hybrid. \"HSE06, relaxed\" is no single point, but has each structure converged again in HSE06. At each charge DFT relaxed starting structures about the site, and for a full shell that stayed there a learned potential proposed more. The lowest form at the site was taken, which needn't be the lowest in the cell. Where hops were searched, it then settled, step by step, into any lower minimum that it reaches with its electrons kept, either over less than 0.2 eV or, if that minimum is no hop away, by a way no higher than its lowest hop. Values are for the settled form unless they say otherwise. A vacancy lies at that O site of the perfect film which is left over when all O are matched to those by the least movement, so it can move while trapped electrons stay on some of the same metals. An ionised one often settles at another site, and its main level then includes that move. Annealing, which wasn't done, would let an ionised one find lower sites and the glass close up further about it, and so raise its levels. A formation energy has the Fermi level at the conduction edge, counts O from ½O₂ and H from ½H₂ at rest, and has Kumagai and Oba's correction for a charge's images. A level (q/q′) is the Fermi level at which those charges tie. Levels are counted from the same method's conduction edge in the perfect cell, with its atoms at rest, so a negative one is in the gap and a positive one in the band. A site that has no such form, as one that traps nothing, has no value. From each method's conduction edge, 29 levels lay on average 0.57 eV higher in r²SCAN than in the RPA with G₀W₀'s edge, and 0.40 higher in HSE06 (19 and 14% of G₀W₀'s gap). DD-PBE0's and HISS's differed from the RPA's by 2 and 5% of it (root mean squares), though their gaps are 17% wider. In a larger sample r²SCAN's offset from the RPA was about 60% greater in Ga₂O₃ than in In-rich films, and HSE06's 35% (from seven and eight levels), so both probably understate a fall in levels with Ga. Shallow forms may ionise in a larger cell, and are commonest in films with little Ga. We found no measured thermodynamic level or formation energy of this defect in an amorphous film, so those and their trends with composition are unchecked. In crystalline ZnO, each method makes the vacancy deep, with no stable +1 charge, as is observed. Its filled level's depth there was 32% (1.0 eV) less than its absorption peak's energy in HSE06, which misses our bar of 0.8 eV, and 9 to 11% less in DD-PBE0 and HISS. With no bar set, 53 neutral vacancies' filled levels in amorphous InGaZnO₄ were compared with the mean optical depths of states in two sorts of transistor, which were put down to vacancies only by comparison with DFT. On average HSE06's were 17 and 31% too shallow, DD-PBE0's 36 and 13% too deep, and HISS's within 15%. HSE06's gap of amorphous InGaZnO₄ is 21% under measured ones, and DD-PBE0's and HISS's are 8 to 9% over."], "members": [{"member": "cell 1, site 73 (InGaZn)", "r²SCAN": 3.39, "HSE06": 3.28, "DD-PBE0": 3.33, "HISS": 3.8, "HSE06, relaxed": 3.28}, {"member": "cell 1, site 77 (In3)", "r²SCAN": 3.35, "HSE06": 3.08, "DD-PBE0": 3.12, "HISS": 3.49, "HSE06, relaxed": 3.08}, {"member": "cell 1, site 81 (InGaZn2)", "r²SCAN": 4.33, "HSE06": 4.21, "DD-PBE0": 4.27, "HISS": 4.82, "HSE06, relaxed": 4.19}, {"member": "cell 1, site 93 (In2Zn2)", "note": "Its defect led to a lower form of the cell. Its trapped form is shallow in r²SCAN.", "r²SCAN": 3.75, "HSE06": 3.51, "DD-PBE0": 3.56, "HISS": 3.95, "HSE06, relaxed": 3.51}, {"member": "cell 2, site 106 (Ga2Zn)", "r²SCAN": 3.89, "HSE06": 3.77, "HISS": 4.28, "HSE06, relaxed": 3.76}, {"member": "cell 2, site 87 (InGaZn2)", "r²SCAN": 3.44, "HSE06": 3.29, "DD-PBE0": 3.33, "HISS": 3.71, "HSE06, relaxed": 3.28}, {"member": "cell 2, site 93 (In2GaZn)", "HSE06": 3.66, "DD-PBE0": 3.7, "HISS": 4.07, "HSE06, relaxed": 3.65}, {"member": "cell 2, site 97 (InGaZn)", "r²SCAN": 3.8, "HSE06": 3.68, "DD-PBE0": 3.73, "HISS": 4.21, "HSE06, relaxed": 3.67}, {"member": "cell 3, site 115 (In3Ga)", "r²SCAN": 4.17, "HSE06": 3.8, "HISS": 4.13, "HSE06, relaxed": 3.8}, {"member": "cell 3, site 116 (In3Ga)", "r²SCAN": 3.95, "HSE06": 3.73, "DD-PBE0": 3.78, "HISS": 4.23, "HSE06, relaxed": 3.73}, {"member": "cell 3, site 140 (In2Zn2)", "r²SCAN": 4.02, "HISS": 4.39}, {"member": "cell 3, site 75 (InGa2)", "r²SCAN": 3.52, "HSE06": 3.21, "DD-PBE0": 3.24, "HISS": 3.52, "HSE06, relaxed": 3.21}, {"member": "cell 4, site 117 (In2Zn2)", "note": "Its trapped form is shallow in r²SCAN.", "r²SCAN": 3.38, "HSE06": 3.14, "DD-PBE0": 3.18, "HISS": 3.53, "HSE06, relaxed": 3.16}, {"member": "cell 4, site 146 (InGaZn)", "note": "Its defect led to a lower form of the cell."}, {"member": "cell 4, site 157 (InGa2)", "note": "Its trapped form is shallow in r²SCAN.", "r²SCAN": 3.49, "HSE06": 3.19, "DD-PBE0": 3.24, "HISS": 3.62, "HSE06, relaxed": 3.21}, {"member": "cell 4, site 93 (InZn3)", "note": "Its defect led to a lower form of the cell.", "r²SCAN": 3.17, "HSE06": 3.06, "DD-PBE0": 3.11, "HISS": 3.59, "HSE06, relaxed": 3.05}, {"member": "cell 5, site 114 (Ga2Zn)", "r²SCAN": 3.68, "HSE06": 3.64, "DD-PBE0": 3.7, "HISS": 4.25, "HSE06, relaxed": 3.64}, {"member": "cell 5, site 157 (InGaZn)", "r²SCAN": 3.49, "HSE06": 3.31, "DD-PBE0": 3.35, "HISS": 3.75, "HSE06, relaxed": 3.31}, {"member": "cell 5, site 159 (GaZn3)", "r²SCAN": 4.21, "HSE06": 4.04, "DD-PBE0": 4.08, "HISS": 4.37, "HSE06, relaxed": 4.03}, {"member": "cell 6, site 117 (In2Zn)", "r²SCAN": 3.47, "HSE06": 3.32, "DD-PBE0": 3.38, "HISS": 3.86, "HSE06, relaxed": 3.32}, {"member": "cell 6, site 137 (In2Ga2)", "note": "Its trapped form is shallow in r²SCAN.", "r²SCAN": 4.04, "HSE06": 3.9, "DD-PBE0": 3.97, "HISS": 4.46}, {"member": "cell 6, site 78 (InZn3)", "r²SCAN": 3.69, "HSE06": 3.41, "DD-PBE0": 3.43, "HISS": 3.64, "HSE06, relaxed": 3.4}, {"member": "cell 6, site 87 (In3Zn)", "r²SCAN": 3.79, "HSE06": 3.47, "DD-PBE0": 3.5, "HISS": 3.79, "HSE06, relaxed": 3.47}, {"member": "cell 7, site 105 (In2Zn)", "note": "Its trapped form is shallow in r²SCAN.", "r²SCAN": 3.45, "HSE06": 3.14, "DD-PBE0": 3.17, "HISS": 3.41, "HSE06, relaxed": 3.08}, {"member": "cell 7, site 113 (InGaZn)", "r²SCAN": 3.03, "HSE06": 2.86, "DD-PBE0": 2.89, "HISS": 3.2, "HSE06, relaxed": 2.86}, {"member": "cell 7, site 159 (In2GaZn)", "r²SCAN": 3.74, "HSE06": 3.48, "DD-PBE0": 3.49, "HISS": 3.74, "HSE06, relaxed": 3.47}, {"member": "cell 7, site 71 (In2Ga)", "r²SCAN": 2.98, "HSE06": 2.77, "DD-PBE0": 2.8, "HISS": 3.17, "HSE06, relaxed": 2.77}]}, {"quantity": "the barrier of the lowest hop found at charge +2 (the vacancy moves), in eV", "methods_and_checks": ["Plane-wave PAW DFT, in periodic amorphous cells of about 72 metal atoms that a learned potential quenched and r²SCAN relaxed. r²SCAN found the structures, and the hybrids are single points there. DD-PBE0 has 1/ε∞ of exact exchange, and HISS is a double range-separated hybrid. \"HSE06, relaxed\" is no single point, but has each structure converged again in HSE06. At each charge DFT relaxed starting structures about the site, and for a full shell that stayed there a learned potential proposed more. The lowest form at the site was taken, which needn't be the lowest in the cell. Where hops were searched, it then settled, step by step, into any lower minimum that it reaches with its electrons kept, either over less than 0.2 eV or, if that minimum is no hop away, by a way no higher than its lowest hop. Values are for the settled form unless they say otherwise. A vacancy lies at that O site of the perfect film which is left over when all O are matched to those by the least movement, so it can move while trapped electrons stay on some of the same metals. An ionised one often settles at another site, and its main level then includes that move. Annealing, which wasn't done, would let an ionised one find lower sites and the glass close up further about it, and so raise its levels. A hop moves an O or H by over 1.5 Å to another site, or changes what an H is bonded to. It keeps any trapped electrons at every minimum and saddle on its way, and in r²SCAN has a barrier back of at least 0.15 eV. Its barrier is r²SCAN's highest saddle over the start, with no zero-point energy or correction for images. Where it has several, those within 0.1 eV of that one were tested too, and some lower ones, as where its prefactor is large. Its rate adds the waiting time over any of them that lengthens the wait by a quarter or more in some method. An untested one may still be the slowest. A rate is along that one way, and counts no time in any minimum but the start. A hop's end may fall further. A single hop may be undone, so these aren't the activation energies of diffusion. A hop is a site's lowest of its sort in r²SCAN, even where the defect would sooner ionise. A site has no value where none of that sort was converged, and may have none where its search suggests a lower one, so those that have one needn't be typical. Nor has it one in a method in which the hop is shallow, with a filled level at its start or a counted saddle over the conduction edge or within 0.3 eV of it. Against the RPA at the same structures, 36 barriers of defects with H were on average 12% lower in r²SCAN, and 7 to 8% in HSE06 and DD-PBE0, while HISS's scattered by 12%. For 24 of bare vacancies, the root mean square difference was 5% in HSE06 and DD-PBE0, 10% in r²SCAN and 14% in HISS. Converged again in cells eight times as large, in r²SCAN at the lower cutoff, 61 barriers moved by 0.10 eV (root mean square; 12% of their mean), and most where the defect rearranges the film widely. Nine more had saddles whose filled level lay over r²SCAN's conduction edge or within 0.3 eV of it, and at least four of those ionised. Even with their electrons kept at the defect, the nine fell by 25% on average (17% in HSE06 at those structures), and two by over 75%. We found no measured barrier or rate that is known to be this defect's, so these values are unchecked. Models of films' anneals and transistors' drift that were built on like calculations have missed their tests against measurements."], "members": [{"member": "cell 1, site 73 (InGaZn)", "note": "Its own metals are GaZn3.", "r²SCAN": 0.73, "HSE06": 0.74, "DD-PBE0": 0.75, "HISS": 0.83, "HSE06, relaxed": 0.74}, {"member": "cell 1, site 77 (In3)", "HSE06": 0.32, "DD-PBE0": 0.33, "HISS": 0.29, "HSE06, relaxed": 0.33}, {"member": "cell 1, site 81 (InGaZn2)", "note": "Its own metals are GaZn3.", "DD-PBE0": 0.59, "HSE06, relaxed": 0.59}, {"member": "cell 1, site 93 (In2Zn2)", "note": "Its own metals are InGaZn. Its defect led to a lower form of the cell.", "r²SCAN": 1.39, "HSE06": 1.52, "DD-PBE0": 1.55, "HISS": 1.76, "HSE06, relaxed": 1.51}, {"member": "cell 2, site 106 (Ga2Zn)", "r²SCAN": 0.49, "DD-PBE0": 0.57, "HISS": 0.64}, {"member": "cell 2, site 87 (InGaZn2)", "note": "Its own metals are In2GaZn.", "r²SCAN": 1.35, "HSE06": 1.47, "DD-PBE0": 1.5, "HISS": 1.71, "HSE06, relaxed": 1.48}, {"member": "cell 2, site 93 (In2GaZn)", "r²SCAN": 0.4}, {"member": "cell 2, site 97 (InGaZn)", "note": "Its own metals are In2Zn.", "r²SCAN": 0.68}, {"member": "cell 3, site 115 (In3Ga)", "note": "Its own metals are In3Zn.", "r²SCAN": 0.41, "HSE06": 0.44, "DD-PBE0": 0.44, "HISS": 0.47, "HSE06, relaxed": 0.43}, {"member": "cell 3, site 116 (In3Ga)", "note": "Its own metals are In2Zn.", "HISS": 0.6}, {"member": "cell 3, site 140 (In2Zn2)", "r²SCAN": 0.73, "HSE06": 0.82, "DD-PBE0": 0.83, "HISS": 0.88, "HSE06, relaxed": 0.8}, {"member": "cell 3, site 75 (InGa2)", "r²SCAN": 0.52, "HSE06": 0.76, "DD-PBE0": 0.8, "HISS": 1.06, "HSE06, relaxed": 0.76}, {"member": "cell 4, site 117 (In2Zn2)", "r²SCAN": 0.43, "HSE06": 0.32, "DD-PBE0": 0.32, "HISS": 0.39, "HSE06, relaxed": 0.31}, {"member": "cell 4, site 146 (InGaZn)", "note": "Its own metals are In3. Its defect led to a lower form of the cell.", "r²SCAN": 0.65, "HSE06": 0.57, "DD-PBE0": 0.59, "HISS": 0.59, "HSE06, relaxed": 0.57}, {"member": "cell 4, site 157 (InGa2)", "note": "Its own metals are In2GaZn.", "r²SCAN": 0.74, "HSE06": 0.99, "DD-PBE0": 1.02, "HISS": 1.26, "HSE06, relaxed": 1.01}, {"member": "cell 4, site 93 (InZn3)", "note": "Its defect led to a lower form of the cell.", "r²SCAN": 0.67, "HSE06": 0.78, "DD-PBE0": 0.8, "HISS": 0.88, "HSE06, relaxed": 0.81}, {"member": "cell 5, site 114 (Ga2Zn)", "note": "Its own metals are In2GaZn.", "r²SCAN": 0.87, "HSE06": 1.03, "DD-PBE0": 1.04, "HISS": 1.2, "HSE06, relaxed": 1.03}, {"member": "cell 5, site 126 (In2Ga)", "r²SCAN": 0.5, "HSE06": 0.59, "DD-PBE0": 0.6, "HISS": 0.68, "HSE06, relaxed": 0.59}, {"member": "cell 5, site 157 (InGaZn)", "note": "Its own metals are In2GaZn.", "r²SCAN": 0.96, "HSE06": 0.91, "DD-PBE0": 0.89, "HISS": 0.79, "HSE06, relaxed": 0.94}, {"member": "cell 5, site 159 (GaZn3)", "note": "Its own metals are InZn3.", "r²SCAN": 0.54, "HSE06": 0.49, "DD-PBE0": 0.47, "HSE06, relaxed": 0.49}, {"member": "cell 6, site 117 (In2Zn)", "r²SCAN": 0.39, "HSE06": 0.41, "DD-PBE0": 0.43, "HISS": 0.52, "HSE06, relaxed": 0.42}, {"member": "cell 6, site 137 (In2Ga2)", "note": "Its own metals are InGaZn2.", "r²SCAN": 0.2, "HSE06": 0.26, "DD-PBE0": 0.25, "HISS": 0.22, "HSE06, relaxed": 0.24}, {"member": "cell 6, site 78 (InZn3)", "note": "Its own metals are In3Zn.", "r²SCAN": 0.29, "HSE06": 0.36, "DD-PBE0": 0.37, "HISS": 0.44, "HSE06, relaxed": 0.42}, {"member": "cell 6, site 87 (In3Zn)", "note": "Its own metals are In3.", "HSE06": 0.47, "DD-PBE0": 0.48, "HSE06, relaxed": 0.5}, {"member": "cell 7, site 105 (In2Zn)", "r²SCAN": 0.5, "HSE06": 0.5, "DD-PBE0": 0.5, "HISS": 0.52, "HSE06, relaxed": 0.5}, {"member": "cell 7, site 113 (InGaZn)", "r²SCAN": 0.49, "DD-PBE0": 0.57, "HISS": 0.67}, {"member": "cell 7, site 159 (In2GaZn)", "r²SCAN": 0.24, "HSE06": 0.2, "DD-PBE0": 0.19, "HISS": 0.15, "HSE06, relaxed": 0.19}, {"member": "cell 7, site 71 (In2Ga)", "HSE06": 0.31, "DD-PBE0": 0.31, "HISS": 0.28, "HSE06, relaxed": 0.29}]}, {"quantity": "the barrier of the lowest hop found at charge 0 (the vacancy moves), in eV", "methods_and_checks": ["Plane-wave PAW DFT, in periodic amorphous cells of about 72 metal atoms that a learned potential quenched and r²SCAN relaxed. r²SCAN found the structures, and the hybrids are single points there. DD-PBE0 has 1/ε∞ of exact exchange, and HISS is a double range-separated hybrid. \"HSE06, relaxed\" is no single point, but has each structure converged again in HSE06. At each charge DFT relaxed starting structures about the site, and for a full shell that stayed there a learned potential proposed more. The lowest form at the site was taken, which needn't be the lowest in the cell. Where hops were searched, it then settled, step by step, into any lower minimum that it reaches with its electrons kept, either over less than 0.2 eV or, if that minimum is no hop away, by a way no higher than its lowest hop. Values are for the settled form unless they say otherwise. A vacancy lies at that O site of the perfect film which is left over when all O are matched to those by the least movement, so it can move while trapped electrons stay on some of the same metals. An ionised one often settles at another site, and its main level then includes that move. Annealing, which wasn't done, would let an ionised one find lower sites and the glass close up further about it, and so raise its levels. A hop moves an O or H by over 1.5 Å to another site, or changes what an H is bonded to. It keeps any trapped electrons at every minimum and saddle on its way, and in r²SCAN has a barrier back of at least 0.15 eV. Its barrier is r²SCAN's highest saddle over the start, with no zero-point energy or correction for images. Where it has several, those within 0.1 eV of that one were tested too, and some lower ones, as where its prefactor is large. Its rate adds the waiting time over any of them that lengthens the wait by a quarter or more in some method. An untested one may still be the slowest. A rate is along that one way, and counts no time in any minimum but the start. A hop's end may fall further. A single hop may be undone, so these aren't the activation energies of diffusion. A hop is a site's lowest of its sort in r²SCAN, even where the defect would sooner ionise. A site has no value where none of that sort was converged, and may have none where its search suggests a lower one, so those that have one needn't be typical. Nor has it one in a method in which the hop is shallow, with a filled level at its start or a counted saddle over the conduction edge or within 0.3 eV of it. Against the RPA at the same structures, 36 barriers of defects with H were on average 12% lower in r²SCAN, and 7 to 8% in HSE06 and DD-PBE0, while HISS's scattered by 12%. For 24 of bare vacancies, the root mean square difference was 5% in HSE06 and DD-PBE0, 10% in r²SCAN and 14% in HISS. Converged again in cells eight times as large, in r²SCAN at the lower cutoff, 61 barriers moved by 0.10 eV (root mean square; 12% of their mean), and most where the defect rearranges the film widely. Nine more had saddles whose filled level lay over r²SCAN's conduction edge or within 0.3 eV of it, and at least four of those ionised. Even with their electrons kept at the defect, the nine fell by 25% on average (17% in HSE06 at those structures), and two by over 75%. We found no measured barrier or rate that is known to be this defect's, so these values are unchecked. Models of films' anneals and transistors' drift that were built on like calculations have missed their tests against measurements."], "members": [{"member": "cell 1, site 73 (InGaZn)", "note": "In r²SCAN it would probably ionise first.", "HSE06": 3.06, "DD-PBE0": 3.14, "HISS": 3.52, "HSE06, relaxed": 3.0}, {"member": "cell 1, site 77 (In3)", "note": "In r²SCAN it would probably ionise first.", "DD-PBE0": 1.7}, {"member": "cell 2, site 106 (Ga2Zn)", "note": "In r²SCAN it would probably ionise first.", "DD-PBE0": 2.04, "HISS": 2.39, "HSE06, relaxed": 1.94}, {"member": "cell 3, site 75 (InGa2)", "note": "In r²SCAN it would probably ionise first.", "DD-PBE0": 2.14, "HISS": 2.57}, {"member": "cell 4, site 117 (In2Zn2)", "note": "In r²SCAN it would probably ionise first.", "DD-PBE0": 2.92}, {"member": "cell 4, site 146 (InGaZn)", "note": "Its defect led to a lower form of the cell. In r²SCAN it would probably ionise first.", "DD-PBE0": 1.7, "HISS": 2.01}, {"member": "cell 4, site 157 (InGa2)", "note": "In r²SCAN it would probably ionise first.", "HSE06": 2.09, "DD-PBE0": 2.13, "HISS": 2.33, "HSE06, relaxed": 2.07}, {"member": "cell 4, site 93 (InZn3)", "note": "Its defect led to a lower form of the cell. In r²SCAN it would probably ionise first.", "DD-PBE0": 2.12}, {"member": "cell 5, site 114 (Ga2Zn)", "note": "In r²SCAN it would probably ionise first.", "DD-PBE0": 2.57}, {"member": "cell 6, site 117 (In2Zn)", "note": "In r²SCAN it would probably ionise first.", "DD-PBE0": 2.27, "HISS": 2.69}, {"member": "cell 6, site 78 (InZn3)", "note": "In r²SCAN it would probably ionise first.", "HSE06": 1.51, "DD-PBE0": 1.6, "HISS": 1.98, "HSE06, relaxed": 1.5}, {"member": "cell 6, site 87 (In3Zn)", "note": "In r²SCAN it would probably ionise first.", "HSE06": 0.98, "DD-PBE0": 1.05, "HISS": 1.33, "HSE06, relaxed": 0.97}, {"member": "cell 7, site 105 (In2Zn)", "note": "In r²SCAN it would probably ionise first.", "HSE06": 1.79, "DD-PBE0": 1.9, "HISS": 2.44, "HSE06, relaxed": 1.85}, {"member": "cell 7, site 113 (InGaZn)", "note": "In r²SCAN it would probably ionise first.", "HSE06": 2.11, "DD-PBE0": 2.2, "HISS": 2.6, "HSE06, relaxed": 2.1}, {"member": "cell 7, site 159 (In2GaZn)", "note": "In r²SCAN it would probably ionise first.", "DD-PBE0": 1.9}], "agreement": {"margin": 0.05, "all methods": {"on_each_member's_sign": {"agree": 10, "disagree": 0}, "on_each_pair's_order": {"agree": 38, "disagree": 2, "too_close_to_tell": 5}}, "HISS against DD-PBE0": {"on_each_member's_sign": {"agree": 10, "disagree": 0}, "on_each_pair's_order": {"agree": 39, "disagree": 2, "too_close_to_tell": 4}, "mean_difference": 0.369, "mean_absolute_difference_as_percent_of_the_mean_size": 18.3, "mean_absolute_difference_in_changes_between_members_as_percent_of_their_mean_size": 17.9}, "HSE06, relaxed against DD-PBE0": {"on_each_member's_sign": {"agree": 7, "disagree": 0}, "on_each_pair's_order": {"agree": 20, "disagree": 0, "too_close_to_tell": 1}, "mean_difference": -0.09, "mean_absolute_difference_as_percent_of_the_mean_size": 4.5, "mean_absolute_difference_in_changes_between_members_as_percent_of_their_mean_size": 4.8}, "HSE06 against DD-PBE0": {"on_each_member's_sign": {"agree": 6, "disagree": 0}, "on_each_pair's_order": {"agree": 14, "disagree": 0, "too_close_to_tell": 1}, "mean_difference": -0.08, "mean_absolute_difference_as_percent_of_the_mean_size": 4.0, "mean_absolute_difference_in_changes_between_members_as_percent_of_their_mean_size": 3.4}}}]}